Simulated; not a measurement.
{"property": "adsorption energy", "adsorbate": "C4F6", "adsorbate_name": "hexafluorobutadiene", "adsorbate_formula": "C4F6", "surface": "W(110), with half a layer of O in threefold hollows (2×1)", "series": ["Adsorption of the fluorocarbons on W(110), with half a layer of O in threefold hollows (2×1), changing the carbon frame", "Adsorption of C4F6 on metals with adsorbed O, changing the metal, with its usual cover of O"], "definition": "The energy of the slab with one adsorbate, less those of the relaxed clean slab and the free adsorbate, so that a negative one means binding. It has no zero-point, thermal or spin–orbit term.", "method": "Plane-wave PAW DFT in our DFT code, with a dipole correction and Gaussian smearing of 0.2 eV, extrapolated to none. r²SCAN+rVV10 relaxed the slabs at a cutoff of 570 eV with a Γ-centred 3×3 mesh. rev-vdW-DF2 and vdW-DF2 each relaxed the lowest structure and its references again, with no search of its own (so a looser form may be lower in it) and with the slab scaled to its own lattice, at 510 eV (570 for vdW-DF2). VASP 6.6.1 repeated the main single points at 600 eV, from two starts of the spins and with a free moment. Its slabs had real-space projectors, and each of their starts began with a rough run in RPBE. The free adsorbate is in a box, at Γ with 0.01 eV of smearing, relaxed from a conformer that the learned potential OrbMol chose. Our DFT code's cutoffs are the middle of a smooth edge, and its single points have its search for lower electronic states. The slab's runs have no spin.", "slab": "The slab was cut from the bulk crystal, with 4 atomic layers. The lowest 2 are held at the bulk's places. Its cell has 64 W and 8 O, and one adsorbate on one side, which is 0.88 per nm².", "search": "The learned potential PET-MAD with D3 and another learned potential proposed poses from 240 starts and 64 further moves. DFT took a few steps in 10 trials, and went on to relax 4. The search was for the whole molecule, and didn't look for its reactions, whose products may lie much lower. Starts were put in contact, so a barrier may lie between the gas and a structure here.", "known_errors": "This sort of face wasn't checked against measurements. On others r²SCAN+rVV10 mostly bound small adsorbates too strongly, with mean errors of 23% for atoms, radicals and CO on bare metals, 31% for other molecules there and 41% on bare conducting compounds. Against the RPA on its own structures, on Cu, Ru, Mo and TiN, r²SCAN+rVV10 bound molecules more strongly by 0.42 eV on average (44%, in 38 cases), and atoms and radicals by 0.45 eV (12%, in 17). rev-vdW-DF2 did so by 21% and 13%. In 70 random cases, two searches that were at least as thorough as this one differed by over 0.05 eV in five (by up to 1.2 eV, or about 50%), and in a sixth only one of them found a minimum with the molecule whole. So a lower structure is missed in a few per cent or more. In 25 cases, 1.3 to 2 times the area moved the energy by 0.02 eV on average (1%), and 0.19 at most. On ten metallic faces two more held layers moved CO's and O's energies by 0.06 eV on average (2%), and by 0.13 at most.", "adsorption_energy_eV": {"r²SCAN+rVV10": -0.89, "rev-vdW-DF2": -0.53, "vdW-DF2": -0.13, "r²SCAN+rVV10 in VASP": -0.91}, "agreement": "The 3 functionals agree on the sign. They span 0.76 eV, or 85% of r²SCAN+rVV10's value.", "in_r²SCAN+rVV10": {"geometry": {"about": "A bond here is a distance within 0.4 Å of the sum of two covalent radii, or 0.3 Å with H.", "binding": "2 of its C are each bonded to 1 W of the surface; 2 of its F are each bonded to 1 W of the surface.", "bonds_to_the_surface": {"adsorbate C (which had bonds to 1 C and 2 F) to surface W (which had 1 O among its neighbours)": {"ang": [2.21], "bond_index_ICOBI": [0.57]}, "adsorbate C (which had bonds to 2 C and 1 F) to surface W (which had 2 O among its neighbours)": {"ang": [2.31], "bond_index_ICOBI": [0.51]}, "adsorbate F (which had bonds to 1 C) to surface W (which had 2 O among its neighbours)": {"ang": [2.43], "bond_index_ICOBI": [0.12]}, "adsorbate F (which had bonds to 1 C) to surface W (which had 1 O among its neighbours)": {"ang": [2.44], "bond_index_ICOBI": [0.12]}}, "height_of_its_lowest_C_over_the_outermost_O_ang": 0.97, "its_most_changed_bonds_free_and_adsorbed_ang": {"C–C": [[1.333, 1.515], [1.437, 1.474], [1.333, 1.335]], "C–F": [[1.312, 1.455], [1.349, 1.487], [1.309, 1.342], [1.349, 1.342]]}, "largest_move_in_the_slab_but_for_H_ang": {"O": 0.15}, "shortest_distance_to_its_periodic_images_ang": 6.2}, "parts_of_the_energy_eV": {"straining_the_slab": 0.36, "straining_the_adsorbate": 3.77, "between_its_periodic_images_without_the_slab": 0.0, "joining_the_two_in_those_shapes": -5.02}, "rVV10's_term_within_the_whole_eV": -0.66, "bader_charges_e": {"net_on_the_adsorbate's_atoms": -0.94, "at_its_closest_bonds_before_and_after": {"adsorbate C (which had bonds to 1 C and 2 F)": [1.26, 0.82], "adsorbate C (which had bonds to 2 C and 1 F)": [0.71, 0.19], "surface W (which had 2 O among its neighbours)": [0.64, 0.82], "adsorbate F (which had bonds to 1 C)": [-0.67, -0.65]}}, "dipole_of_the_free_adsorbate_debye": 1.0, "work_function_clean_and_covered_eV": [5.13, 5.49], "d_band_centre_of_the_clean_site_from_the_fermi_level_eV": {"W": -0.18}, "other_relaxed_structures": [{"binding": "1 of its C is bonded to 1 W of the surface; 1 of its C is bonded to 1 O of the surface; 1 of its F is bonded to 1 W of the surface. Within the slab 1 W–O bond opened.", "closest_bonds": ["adsorbate C (which had bonds to 2 C and 1 F) to surface W (which had 1 O among its neighbours), 2.26 Å", "adsorbate C (which had bonds to 1 C and 2 F) to surface O (which had bonds to 3 W), 1.38 Å"], "energy_from_the_same_zero_eV": -0.87}, {"binding": "No atom of it is within bonding distance of the surface, and it has no ordinary hydrogen bond.", "energy_from_the_same_zero_eV": -0.66}], "structure": {"about": "In Å, from the slab's nearest atom, with z along the outward normal.", "cell_ang": [[10.951, 0.0, 0.0], [-3.65, 10.325, 0.0], [0.0, 0.0, 29.0]], "adsorbate": ["F -3.94 0.95 4.98", "C -3.23 1.10 3.88", "F -3.33 2.32 3.40", "C -2.48 0.14 3.35", "F -2.48 -1.05 3.97", "C -1.64 0.23 2.15", "F -1.06 1.60 2.18", "C -0.41 -0.65 2.07", "F 0.43 -0.50 3.11", "F -0.83 -2.03 2.18"], "nearest_atoms_of_the_slab": ["W 0.00 0.00 0.00", "W -2.63 -0.02 0.08", "W -1.75 -2.61 0.00", "W -0.95 2.62 -0.04", "O -3.25 -1.77 1.13", "O 1.53 0.96 1.11", "O 0.54 3.51 1.09", "O -4.15 0.93 1.10", "O -2.25 -4.30 1.10", "W 0.91 -2.54 -0.09", "O 2.35 -1.70 1.10", "O -4.99 3.49 1.08", "W -3.57 2.55 -0.04", "W 1.91 2.54 -0.08", "W -0.82 -5.19 -0.04"]}}, "as_the_other_functionals_relaxed_it": {"rev-vdW-DF2": {"lattice_longer_by_percent": 0.3, "bond_from_its_C_to_W_ang": 2.22}, "vdW-DF2": {"lattice_longer_by_percent": 2.7, "bond_from_its_C_to_W_ang": 2.26}}, "orbital_levels_from_the_vacuum_eV": {"about": "An empty level within 1.2 eV of the vacuum is left out.", "r²SCAN+rVV10": {"free_adsorbate": {"highest_filled": -6.39, "lowest_empty": -1.8}}}, "runs_below": "They are those on the slab with its adsorbate, and any that ran out of memory. The references' had like inputs, and are left out with their warnings. The first steps were stopped after six on purpose, which our DFT code can call a failure.", "run_times": ["relaxations with a learned potential, and not DFT (82 atoms): 29 s on one shared H100.", "search for poses with the learned potential PET-MAD-S 1.6.0 and D3 (82 atoms): 1,215 s on 16 vCPUs (Intel Xeon).", "r²SCAN+rVV10 first steps from several poses in our DFT code, 3 runs (82 atoms): 792 to 6,345 s each on 8 vCPUs (AMD EPYC, Intel Xeon).", "r²SCAN+rVV10 relaxation in our DFT code, 4 runs (82 atoms): 672 to 1,727 s each on 8 vCPUs (Intel Xeon).", "r²SCAN+rVV10 single point in our DFT code, 3 runs (82 atoms): 417 to 588 s each on 16 vCPUs (AMD EPYC, Intel Xeon).", "run in our DFT code that needed more memory, 2 runs: 128 to 581 s each on 8 vCPUs (AMD EPYC, Intel Xeon).", "rev-vdW-DF2 relaxation in our DFT code (82 atoms): 282 s on 8 vCPUs (AMD EPYC).", "rev-vdW-DF2 single point in our DFT code (82 atoms): 126 s on 16 vCPUs (Intel Xeon).", "vdW-DF2 relaxation in our DFT code (82 atoms): 312 s on 16 vCPUs (AMD EPYC).", "vdW-DF2 single point in our DFT code (82 atoms): 84 s on 16 vCPUs (AMD EPYC)."]}